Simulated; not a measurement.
{"formula": "MoCrRhIr", "space_group": "Pmmm", "property": "magnetic ordering temperature, exchange couplings and magnons", "method": {"name": "r²SCAN linear response, with a classical Monte Carlo", "program": "The DFT code and UppASD 6.0.2"}, "notes": ["The spins are turned slightly, with all the electrons free to relax, and the energy is mapped on E = −Σ J e·e over pairs of unit vectors, so a positive J favours parallel spins.", "The Curie–Weiss temperature is much rougher than an ordering temperature, and can have the wrong sign where couplings compete.", "A coupling's neighbours are the number of such pairs that an atom of its first site has, on average.", "The values leave out spin–orbit coupling.", "The remaining notes are on the crystal's structure and ground state.", "r²SCAN puts the magnetic metals Cr, Fe and Co too low in energy beside many of their compounds, so one that has been made can seem unstable, most of all where that element is among its competing phases.", "r²SCAN can give a metal moments that are too large, or that the real one lacks, and can choose the wrong order."], "values": {"curie_temperature_K": 857, "mean_field_temperature_K": 1030, "curie_weiss_temperature_K": 1030, "model_keeps_the_order": true, "magnon_bandwidth_meV": 578, "spin_wave_stiffness_meV_Å2": 1820, "exchange_stiffness_pJ_per_m": 21, "mean_spins_with_what_they_induce_μB": {"Cr": 1.58}, "chief_couplings": [{"pair": "Cr–Cr", "distance_Å": 3.79, "neighbours": 2, "J_meV": 18.8}, {"pair": "Cr–Cr", "distance_Å": 3.84, "neighbours": 2, "J_meV": 3.5}, {"pair": "Cr–Cr", "distance_Å": 3.87, "neighbours": 2, "J_meV": -7.1}, {"pair": "Cr–Cr", "distance_Å": 5.4, "neighbours": 4, "J_meV": 21.5}, {"pair": "Cr–Cr", "distance_Å": 5.42, "neighbours": 4, "J_meV": 19.5}, {"pair": "Cr–Cr", "distance_Å": 5.45, "neighbours": 4, "J_meV": 22.1}, {"pair": "Cr–Cr", "distance_Å": 6.64, "neighbours": 8, "J_meV": -3.4}, {"pair": "Cr–Cr", "distance_Å": 7.59, "neighbours": 2, "J_meV": -7.3}]}, "structure": {"cell": {"a": 3.793, "b": 3.838, "c": 3.865}, "sites": [["Mo", "1a", 0, 0, 0], ["Cr", "1g", 0, 0.5, 0.5], ["Rh", "1d", 0.5, 0, 0.5], ["Ir", "1f", 0.5, 0.5, 0]], "relaxed_in": "r²SCAN", "starting_structure": "a calculated one from the Alexandria database"}, "ground_state": {"method": "r²SCAN", "program": "dft", "energy_above_hull_meV_per_atom": 71, "magnetic_order": "ferrimagnetic"}, "notes_on_the_results": {"notes": ["In this calculation it is a metal. The moments on Mo (0.64 μB) and Rh (0.10 μB) count as induced, and not as spins. Induced moments are by Hirshfeld's partitioning.", "All of one atom's couplings add up to: Cr +265 meV. The model fades them out between 12 and 24 Å, and each sum is of the faded ones, though the chief couplings are given whole.", "In the model this order is stable against every small turn, so no spiral, canting or other order lies lower.", "The magnons are from linear spin-wave theory without anisotropy. Their stiffness is the geometric mean of three principal values that run from 1600 to 2100 meV Å². The higher magnons would be broadened by the electrons' spin flips.", "The response is on a k-mesh of 1,458 points, with a smearing of 0.1 eV.", "A metal's distant couplings converge slowly. In our test on 142 metals of up to 16 atoms, by the force theorem, a k-mesh 1.5 times as fine, with the couplings faded out by 36 Å, changed the mean-field temperature by a median 1%. It changed those stiffnesses and magnon speeds that we would give as values by a median 3%, and one in ten by over 14%, and it reversed the order's stability against small turns in 9 of the metals."]}, "run_times": {"this_property": ["r²SCAN single point (4 atoms, 250 k-points, spin-polarised, light settings): 16 s on 4 vCPUs (Intel Xeon).", "r²SCAN single point with exchange couplings (4 atoms, 1,458 k-points, spin-polarised): 6.9 min on 4 vCPUs (Intel Xeon).", "UppASD, classical Heisenberg Monte Carlo temperature scan with the model's ground state and spin waves (1 spin and 510 couplings per cell, supercells of some thousands of spins): 6.8 min on 2 vCPUs (AMD EPYC).", "Together these used 42 vCPU-minutes."]}}